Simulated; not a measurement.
{"formula": "SrNiRhGa2", "space_group": "I-4m2", "property": "orbital make-up of the electronic states", "method": {"name": "r²SCAN, with Löwdin's projections of the states", "program": "our DFT code", "known_error": "In our tests on 61 crystals, our DFT code and VASP agreed within 0.05 eV on a centre and 1 point on a share nine times in ten, but another choice of orbitals often changes a share by 10 to 60% of itself, and typically moves a centre by 0.1 eV, or by 0.3 for an early metal's d and 0.7 for a metal's p."}, "notes": ["Our DFT code projects the states on free atoms' orbitals, made orthogonal by Löwdin's method, and our own script averages over energy, so counts and shares are approximate.", "A shell's centre is the mean energy of the middle 80% of its filled states, over all its element's atoms, and its marks are the means around their 10% and 90% points. Its count includes its share of the bonds, so a formally empty shell has one too.", "Energies are from the Fermi level, and states are counted down to −12 eV, or −17 for Ga 4s and Ga 4p. A shell may have gaps between its marks, so its centre is a mean and needn't be a level. Weight in a distant band can pull a mark far out, and the centre too.", "Densities of states are of both spins, and are converged to about 5%, except beside narrow peaks and in dips. Those at the Fermi level are averaged over about 0.1 eV, so beside a steep edge they take in its tail.", "The rest of the states lies in shells that aren't named, such as most elements' outer s, or in no orbital, as between the atoms. Most metals' empty p shells aren't projected on, so their neighbours' counts and shares take in part of that weight.", "The empty d shell of Sr is projected on for the shares, and not for the counts.", "The d shell of Sr is wide enough to take in part of the neighbours' states, so its weight at the Fermi level can be too high."], "values": {"filled_shells": {"Ni 3d": {"electrons_per_atom": 8.9, "centre_eV": -1.77, "lower_mark_eV": -2.9, "upper_mark_eV": -1.2}, "Rh 4d": {"electrons_per_atom": 8.5, "centre_eV": -2.58, "lower_mark_eV": -4.2, "upper_mark_eV": -1.2}, "Ga 4s": {"electrons_per_atom": 1.4, "centre_eV": -6.58, "lower_mark_eV": -8.1, "upper_mark_eV": -2.2}, "Ga 4p": {"electrons_per_atom": 2.4, "centre_eV": -2.58, "lower_mark_eV": -5.2, "upper_mark_eV": -0.6}}, "states_at_the_fermi_level_per_eV_per_atom": 0.32, "mean_states_per_eV_per_atom_in_ranges_from_the_fermi_level": {"−1.5 to 0 eV": 0.8, "−0.3 to 0 eV": 0.4, "0 to 0.3 eV": 0.36, "0 to 1.5 eV": 0.52}, "shares_at_the_fermi_level_percent": {"Ga 4p": 37, "Sr 4d": 19, "Rh 4d": 18, "Ni 3d": 13, "Ga 4s": 6, "the rest": 7}, "states_at_the_fermi_level_per_eV_per_atom_of_its_element": {"Sr 4d": 0.3, "Ni 3d": 0.22, "Rh 4d": 0.29, "Ga 4s": 0.048, "Ga 4p": 0.29}}, "structure": {"cell": {"a": 4.152, "c": 10.814}, "sites": [["Sr", "2a", 0, 0, 0], ["Ni", "2c", 0, 0.5, 0.25], ["Rh", "2d", 0, 0.5, 0.75], ["Ga", "4e", 0, 0, 0.3648]], "relaxed_in": "r²SCAN", "starting_structure": "a calculated one from the Alexandria database"}, "ground_state": {"method": "r²SCAN", "program": "our DFT code", "energy_above_hull_meV_per_atom": 36, "magnetic_order": "none"}, "notes_on_the_results": {"notes": ["Within 1.5 eV of the Fermi level the density of states, per eV and atom and averaged over about 0.1 eV, is highest (2.46) at the lower end of that range. Within 1.5 eV of the Fermi level it is lowest (0.25) at −0.75 eV."]}, "run_times": {"this_property": ["Our DFT code, r²SCAN single point with density of states, 2 runs (5 atoms, 9×9×9 k-mesh, 17×17×17 k-mesh for the density of states): 56 to 60 s each on 4 vCPUs (AMD EPYC).", "Of these, the runs added for the analysis of the shells (methods run: r²SCAN) used 3.7 vCPU-minutes.", "Of these, the runs added for the analysis of the Fermi level (methods run: r²SCAN) used 4.0 vCPU-minutes.", "A calculation may also rest on runs that weren't added for it."]}}